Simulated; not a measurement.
{"formula": "CsBa2Ta3O10", "space_group": "P4/mmm", "property": "point defect", "of": {"defect": "K on Ba's site"}, "method": {"name": "HSE06 supercell at one k-point, with the atoms held where r²SCAN left them after a search in PBEsol, and corrected for its size", "program": "VASP 6.6.1, with our DFT code for the band gap and the permittivities, and pydefect 0.10.1 for the correction"}, "notes": ["Charges from +1 to −1 were calculated, in a supercell of 128 atoms whose images lie 11.2 Å apart. There, at one mean-value k-point, away from Γ, VASP relaxed ten defect structures with PBEsol, and then, with r²SCAN, the best at each charge that the defect held. A relaxation stops, often at its first step in the second functional, once it is predicted to gain under 4 meV more in the first or 8 meV in the second, and that gain is counted. One that runs out of steps may have up to 50 meV left. The size correction (after Kumagai and Oba) uses a static permittivity of 15 to 35 by axis.", "VASP then ran HSE06 on three of the defect's structures and on the perfect cell, with the atoms held. Those are the states that were stable in r²SCAN or might become so, and the hybrid hasn't tested any other charge. The valence-band top is the perfect cell's highest level, moved by r²SCAN's step from its k-point to the true top, and the gap of 3.4 eV is HSE06's by our DFT code. These values leave out spin–orbit coupling, which hardly changes the ground state's gap.", "This K has no valence electron left to give once the defect's charge is −1, so at +1 the further holes are on the host's atoms. Only the nearest neighbours are listed, so longer bonds may be left out.", "In such a compound of Ta, HSE06's gap may be too wide as well as too narrow, and the levels' depths err with it.", "The remaining notes are on the crystal's structure and ground state.", "The gap in r²SCAN is typically 20 to 30% too narrow, by our tests."], "caution": "Some of these results are doubtful; see the notes after them.", "structure": {"cell": {"a": 3.963, "c": 15.901}, "sites": [["Cs", "1a", 0, 0, 0], ["Ba", "2g", 0, 0, 0.3566], ["Ta", "1d", 0.5, 0.5, 0.5], ["Ta", "2h", 0.5, 0.5, 0.2109], ["O", "2e", 0, 0.5, 0.5], ["O", "2h", 0.5, 0.5, 0.1001], ["O", "2h", 0.5, 0.5, 0.376], ["O", "4i", 0, 0.5, 0.2357]], "relaxed_in": "r²SCAN", "starting_structure": "a calculated one, made by putting other elements into a structure from the Materials Project or the Crystallography Open Database and relaxing it with the learned potential PET-OMat"}, "values": {"host_band_gap_eV": 3.38, "stable_charges": null, "transition_levels": [{"charges": "+1/0", "above_valence_band_eV": null, "below_conduction_band_eV": null}, {"charges": "0/-1", "above_valence_band_eV": null, "below_conduction_band_eV": null}]}, "ground_state": {"method": "r²SCAN", "program": "our DFT code", "energy_above_hull_meV_per_atom": 0, "magnetic_order": "none"}, "notes_on_the_results": {"notes": ["The study in r²SCAN has these doubts. A hole traps itself beside it by 0.62 eV, and in the perfect crystal by 0.51 eV, so the defect hardly binds it, and the energy and levels at a charge of 0 aren't counted. The hybrid ran only on its structures, so a level beside a charge of 0 isn't settled here either.", "As the Fermi level rises through the gap, the defect's charge seems to go from +1 to 0, then −1. (+1/0) isn't settled, and came out 0.00 eV above the valence-band top and 3.38 eV below the conduction-band bottom. (0/−1) isn't settled, and came out 0.38 eV above the valence-band top and 3.00 eV below the conduction-band bottom.", "Counting from the valence-band top, the study from r²SCAN's energies, in the same gap, has (0/−1) at 0.62 eV. That study's energy at a charge of 0 isn't plain r²SCAN's, whose self-interaction tends to spread a carrier. The trapped hole's energy is taken from its orbital, as calculated in the same structure without that carrier. Not all of that study's levels are settled.", "At a charge of −1, it has 12 O at 2.80 to 3.06 Å, where Ba had 12 O at 2.76 to 3.02 Å. At a charge of 0, with one unpaired electron and 78% of the atoms' spin on one O, it has 12 O at 2.77 to 3.05 Å, where Ba had 12 O at 2.76 to 3.02 Å. At a charge of +1, it has 12 O at 2.69 to 2.99 Å, where Ba had 12 O at 2.76 to 3.02 Å, and one O atom has moved 1.4 Å off its site, and two O have formed a bond of 1.53 Å.", "At a charge of +1, HSE06 leaves a force of 1.1 eV/Å, net of any in the perfect cell, on an atom, so that state might gain up to some tenths of an eV by relaxing. With self-interaction taken out, the study in r²SCAN traps a hole 0.62 eV from the valence-band top, at a charge of 0. Methods can differ by half an eV or more on such a carrier, even on one structure.", "No starting structure put a second hole into the first one's distortion, so a state with two may lie lower than any here, which would deepen its level or add one."], "on_the_method": {"known_error": "Only two deep acceptors' levels were checked, which were 0.06 and 0.13 eV deeper than measured."}}, "run_times": {"this_property": ["Our DFT code, HSE06 single point with band energies (16 atoms, 36 k-points, bands at 3 k-points): 77 s on 16 vCPUs (Intel Xeon).", "Our DFT code, r²SCAN single point with band energies (16 atoms, 98 k-points, bands at 4 k-points): 19 s on 4 vCPUs (Intel Xeon).", "Our DFT code, r²SCAN DFPT Γ-point phonons, permittivity and Born charges with their ground state (16 atoms, 64 k-points, further k-points of its own for the field's response): 50 s on 16 vCPUs (Intel Xeon).", "pydefect, finite-size charge corrections, 21 runs: 2 to 6 s each on 4 vCPUs, summing to 72 s.", "Its runs, timed or not, include those on the perfect crystal, and the semilocal search for the defect's structures."]}}